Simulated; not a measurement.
{"formula": "Cu3P11", "space_group": "Cm", "property": "infrared spectrum", "method": {"name": "r²SCAN, from the harmonic vibrations at Γ and the Born charges", "program": "dft", "known_error": "In our tests of r²SCAN on 200 measured infrared and Raman lines of 41 crystals, half of the frequencies were within 1.6% and nine in ten within 7%, soft ones worst, but no intensity was compared with a measurement."}, "notes": ["By symmetry, the optical modes are 22A′ + 17A″, seen in both Raman and infrared spectra.", "Only a few kinds of bond are examined in naming a mode's motion, so it may also stretch others.", "The lines are at their harmonic, transverse frequencies. Stability away from Γ wasn't calculated. Intensities are areas, averaged over directions and for a mole of the formula as it's written. A relative one has the largest as 100. Brackets give the direction of the field that is absorbed. Only the main shares of the kinetic energy are given."], "values": {"infrared_active_lines": 39, "strongest_line_cm-1": 244, "its_intensity_km_per_mol": 79.2, "total_intensity_km_per_mol": 424, "highest_polar_longitudinal_frequency_cm-1": 498, "lines": [{"frequency_cm-1": 79, "symmetry": "A′ (⊥ b)", "relative_intensity": 7, "raman_active": true, "kinetic_energy": "Cu 90%"}, {"frequency_cm-1": 100, "symmetry": "A′ (⊥ b)", "relative_intensity": 0, "raman_active": true, "kinetic_energy": "Cu 88%"}, {"frequency_cm-1": 108, "symmetry": "A″ (∥ b)", "relative_intensity": 0, "raman_active": true, "kinetic_energy": "P 68%, Cu 32%"}, {"frequency_cm-1": 109, "symmetry": "A′ (⊥ b)", "relative_intensity": 0, "raman_active": true, "kinetic_energy": "Cu 83%, P 17%"}, {"frequency_cm-1": 122, "symmetry": "A′ (⊥ b)", "relative_intensity": 0, "raman_active": true, "kinetic_energy": "Cu 56%, P 44%"}, {"frequency_cm-1": 126, "symmetry": "A″ (∥ b)", "relative_intensity": 1, "raman_active": true, "kinetic_energy": "Cu 59%, P 41%"}, {"frequency_cm-1": 128, "symmetry": "A″ (∥ b)", "relative_intensity": 0, "raman_active": true, "kinetic_energy": "P 63%, Cu 37%"}, {"frequency_cm-1": 135, "symmetry": "A′ (⊥ b)", "relative_intensity": 2, "raman_active": true, "kinetic_energy": "Cu 90%"}, {"frequency_cm-1": 148, "symmetry": "A″ (∥ b)", "relative_intensity": 0, "raman_active": true, "kinetic_energy": "P 94%"}, {"frequency_cm-1": 160, "symmetry": "A′ (⊥ b)", "relative_intensity": 1, "raman_active": true, "kinetic_energy": "P 60%, Cu 40%"}, {"frequency_cm-1": 170, "symmetry": "A″ (∥ b)", "relative_intensity": 0, "raman_active": true, "kinetic_energy": "P 58%, Cu 42%"}, {"frequency_cm-1": 179, "symmetry": "A′ (⊥ b)", "relative_intensity": 0, "raman_active": true, "kinetic_energy": "P 84%, Cu 16%"}, {"frequency_cm-1": 197, "symmetry": "A″ (∥ b)", "relative_intensity": 0, "raman_active": true, "kinetic_energy": "P 69%, Cu 31%"}, {"frequency_cm-1": 214, "symmetry": "A′ (⊥ b)", "relative_intensity": 2, "raman_active": true, "kinetic_energy": "P 74%, Cu 26%", "motion": "stretches Cu–P"}, {"frequency_cm-1": 243, "symmetry": "A″ (∥ b)", "relative_intensity": 8, "raman_active": true, "kinetic_energy": "P 86%"}, {"frequency_cm-1": 244, "symmetry": "A′ (⊥ b)", "relative_intensity": 100, "raman_active": true, "kinetic_energy": "P 95%", "motion": "stretches Cu–P"}, {"frequency_cm-1": 268, "symmetry": "A″ (∥ b)", "relative_intensity": 43, "raman_active": true, "kinetic_energy": "P 86%"}, {"frequency_cm-1": 269, "symmetry": "A′ (⊥ b)", "relative_intensity": 30, "raman_active": true, "kinetic_energy": "P 85%, Cu 15%", "motion": "stretches Cu–P"}, {"frequency_cm-1": 274, "symmetry": "A″ (∥ b)", "relative_intensity": 46, "raman_active": true, "kinetic_energy": "P 93%"}, {"frequency_cm-1": 274, "symmetry": "A′ (⊥ b)", "relative_intensity": 37, "raman_active": true, "kinetic_energy": "P 95%", "motion": "stretches Cu–P"}, {"frequency_cm-1": 281, "symmetry": "A″ (∥ b)", "relative_intensity": 0, "raman_active": true, "kinetic_energy": "P 82%, Cu 18%", "motion": "stretches Cu–P"}, {"frequency_cm-1": 293, "symmetry": "A′ (⊥ b)", "relative_intensity": 11, "raman_active": true, "kinetic_energy": "P 96%"}, {"frequency_cm-1": 308, "symmetry": "A′ (⊥ b)", "relative_intensity": 10, "raman_active": true, "kinetic_energy": "P 96%", "motion": "stretches Cu–P"}, {"frequency_cm-1": 353, "symmetry": "A′ (⊥ b)", "relative_intensity": 2, "raman_active": true, "kinetic_energy": "P 100%", "motion": "stretches P–P"}, {"frequency_cm-1": 374, "symmetry": "A′ (⊥ b)", "relative_intensity": 13, "raman_active": true, "kinetic_energy": "P 98%"}, {"frequency_cm-1": 412, "symmetry": "A″ (∥ b)", "relative_intensity": 46, "raman_active": true, "kinetic_energy": "P 99%", "motion": "stretches P–P and Cu–P"}, {"frequency_cm-1": 412, "symmetry": "A′ (⊥ b)", "relative_intensity": 2, "raman_active": true, "kinetic_energy": "P 100%", "motion": "stretches P–P"}, {"frequency_cm-1": 416, "symmetry": "A″ (∥ b)", "relative_intensity": 7, "raman_active": true, "kinetic_energy": "P 98%", "motion": "stretches P–P"}, {"frequency_cm-1": 419, "symmetry": "A′ (⊥ b)", "relative_intensity": 10, "raman_active": true, "kinetic_energy": "P 100%", "motion": "stretches P–P"}, {"frequency_cm-1": 428, "symmetry": "A′ (⊥ b)", "relative_intensity": 1, "raman_active": true, "kinetic_energy": "P 100%", "motion": "stretches P–P"}, {"frequency_cm-1": 438, "symmetry": "A″ (∥ b)", "relative_intensity": 77, "raman_active": true, "kinetic_energy": "P 100%", "motion": "stretches P–P"}, {"frequency_cm-1": 446, "symmetry": "A″ (∥ b)", "relative_intensity": 14, "raman_active": true, "kinetic_energy": "P 100%", "motion": "stretches P–P"}, {"frequency_cm-1": 446, "symmetry": "A′ (⊥ b)", "relative_intensity": 15, "raman_active": true, "kinetic_energy": "P 100%", "motion": "stretches P–P"}, {"frequency_cm-1": 454, "symmetry": "A″ (∥ b)", "relative_intensity": 2, "raman_active": true, "kinetic_energy": "P 100%", "motion": "stretches P–P"}, {"frequency_cm-1": 459, "symmetry": "A′ (⊥ b)", "relative_intensity": 14, "raman_active": true, "kinetic_energy": "P 100%", "motion": "stretches P–P"}, {"frequency_cm-1": 467, "symmetry": "A′ (⊥ b)", "relative_intensity": 15, "raman_active": true, "kinetic_energy": "P 100%", "motion": "stretches P–P"}, {"frequency_cm-1": 470, "symmetry": "A″ (∥ b)", "relative_intensity": 12, "raman_active": true, "kinetic_energy": "P 100%", "motion": "stretches P–P"}, {"frequency_cm-1": 490, "symmetry": "A″ (∥ b)", "relative_intensity": 0, "raman_active": true, "kinetic_energy": "P 100%", "motion": "stretches P–P"}, {"frequency_cm-1": 498, "symmetry": "A′ (⊥ b)", "relative_intensity": 4, "raman_active": true, "kinetic_energy": "P 100%", "motion": "stretches P–P"}]}, "structure": {"cell": {"a": 12.616, "b": 7.239, "c": 6.336, "beta": 119.44}, "sites": [["Cu", "2a", 0, 0, 0], ["Cu", "2a", 0.2878, 0, 0.5656], ["Cu", "2a", 0.5789, 0, 0.3892], ["P", "2a", 0.0808, 0, 0.4247], ["P", "2a", 0.4724, 0, 0.9547], ["P", "2a", 0.7988, 0, 0.6075], ["P", "4b", 0.018, 0.2535, 0.5199], ["P", "4b", 0.0679, 0.2624, 0.9092], ["P", "4b", 0.2573, 0.3433, 0.0419], ["P", "4b", 0.3245, 0.2651, 0.4191]], "relaxed_in": "r²SCAN", "starting_structure": "a calculated one from the Open Quantum Materials Database"}, "ground_state": {"method": "r²SCAN", "program": "dft", "energy_above_hull_meV_per_atom": 22, "magnetic_order": "none"}, "notes_on_the_results": {"notes": ["The Born charges, as means over directions and each element's atoms, are 0.07 for Cu and −0.02 for P. A line's dipole needn't follow from the mean Born charges, since their principal values run from −0.54 to 0.76 for Cu and from −1.33 to 1.11 for P.", "The remaining notes are on the crystal's structure and ground state.", "At its size, the gap in r²SCAN is typically 20 to 40% too narrow, by our tests, and can be under half the real one."]}, "run_times": {"this_property": ["r²SCAN DFPT Γ-point phonons, permittivity and Born charges with their ground state (14 atoms, 105 k-points, 340-point k-mesh for the density and further k-points of its own for the field's response): 4.1 min on 16 vCPUs (Intel Xeon)."]}}